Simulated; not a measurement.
{"formula": "V2Ru3Ir3", "space_group": "P-6m2", "property": "Mössbauer parameters", "of": {"nucleus": "193Ir"}, "method": {"name": "r²SCAN", "program": "dft", "known_error": "These runs use's own PAW data, which differ from the ground state's."}, "notes": ["Spin–orbit coupling is left out, which can move the gradients at and beside Ir. In our tests it moved some heavy elements' by next to nothing, and Bi's in Bi₂Se₃ by over half."], "caution": "The crystal's structure or ground state is in some doubt; see the notes after the results.", "values": {"sites": {"Ir": {"isomer_shift_mm_per_s": 1.12, "quadrupole_splitting_mm_per_s": -0.65, "Vzz_1e21_V_per_m2": -4.21, "asymmetry": 0.2, "Vzz_axis": "along c"}}}, "structure": {"cell": {"a": 5.413, "c": 4.287}, "sites": [["V", "1a", 0, 0, 0], ["V", "1d", "1/3", "2/3", 0.5], ["Ru", "3j", 0.4972, 0.5028, 0], ["Ir", "3k", 0.8346, 0.1654, 0.5]], "relaxed_in": "r²SCAN", "starting_structure": "a calculated one from the Open Quantum Materials Database"}, "ground_state": {"method": "r²SCAN", "program": "dft", "energy_above_hull_meV_per_atom": 20, "magnetic_order": "none"}, "notes_on_the_results": {"notes": ["The parameters are for atoms at rest. Velocities are for the γ ray of 73 keV. The splitting has the sign of eQVzz, for the ground level's tabulated quadrupole moment Q of +751 mb (Stone, IAEA, INDC(NDS)-0833, 2021).", "By Löwdin's projections in the DFT code, Ir's d orbitals hold 7.86 electrons, and dxy + dx²−y² − (dxz + dyz)/2 − dz² is −0.02, with z along the axis of Vzz. These counts move charge from anions to cations, so they compare only between sites with like neighbours, and to about 0.03 electron. A positive imbalance makes Vzz more positive, but uneven p orbitals, which aren't counted, often outweigh it.", "The isomer shift is against Ir metal, from the density at the nucleus by a straight line that is fitted to the measured shifts of 7 sites. So few sites make the known error itself unsure, and five of them are complex ions, which we calculated in salts of our own choice.", "The remaining notes are on the crystal's structure and ground state.", "Another structure of this formula, one from OQMD in space group Pm, lies 17 meV per atom below the crystal."]}, "run_times": {"this_property": ["r²SCAN single point with electric field gradients (8 atoms, 4,275 k-points): 45 s on 4 vCPUs (Intel Xeon).", "r²SCAN single point with electric field gradients on a coarser k-mesh as a check (8 atoms, 2,160 k-points): 72 s on 4 vCPUs (Intel Xeon).", "r²SCAN single point (8 atoms, 972 k-points): 56 s on 4 vCPUs (Intel Xeon).", "Together these used 12 vCPU-minutes."]}}